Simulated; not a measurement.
{"formula": "Y2Cu6Al", "space_group": "P-3m1", "property": "plasma frequency and Fermi velocity", "method": {"name": "r²SCAN", "program": "The DFT code and BoltzTraP2 26.3.1", "known_error": "In our tests on 28 metals, its plasma frequencies missed the measured ones by 13% in the median and were mostly too high, most of all in the magnets Fe and FeSn, at 1.7 and 2.6 times the measured."}, "notes": ["BoltzTraP2 interpolated the bands from 1103 irreducible k-points. The sums over the Fermi surface are at 300 K, without spin–orbit coupling. The plasma frequency is Drude's, unscreened. All electrons are taken to have one mean free path λ, which isn't calculated. Correlations that make electrons heavier are left out."], "values": {"plasma_frequency_eV": 4.39, "rms_fermi_velocity_1e5_m_per_s": 5.24, "resistivity_times_mean_free_path_1e-16_ohm_m2": 15.0, "lowest_plasma_frequency_eV": 4.13, "highest_plasma_frequency_eV": 4.87, "resistivity_times_mean_free_path_along_best_axis_1e-16_ohm_m2": 13.0, "resistivity_times_mean_free_path_along_worst_axis_1e-16_ohm_m2": 16.2}, "structure": {"cell": {"a": 5.414, "c": 5.647}, "sites": [["Y", "2d", "1/3", "2/3", 0.1564], ["Cu", "6i", 0.1787, 0.8213, 0.6593], ["Al", "1a", 0, 0, 0]], "relaxed_in": "r²SCAN", "starting_structure": "a calculated one from the Alexandria database"}, "ground_state": {"method": "r²SCAN", "program": "dft", "energy_above_hull_meV_per_atom": 60, "magnetic_order": "none"}, "notes_on_the_results": {"notes": ["The plasma frequency is 4.13 eV in the ab plane and 4.87 along c, with a root mean square of 4.39. On their own k-mesh, these sums have 0.43 states per eV and atom at the Fermi level.", "The resistivity times λ is 16.2 × 10⁻¹⁶ Ω m² in the ab plane and 13.0 along c, with a harmonic mean of 15.0."]}, "run_times": {"this_property": ["r²SCAN single point with band energies (9 atoms, 448 k-points, bands at 72 k-points): 16 s on 4 vCPUs (AMD EPYC).", "r²SCAN single point with band energies, 7 runs (9 atoms, 448 k-points): from 6 s (bands at 162 k-points) to 17 s (bands at 552 k-points) on 16 vCPUs (AMD EPYC), summing to 93 s.", "BoltzTraP2, band interpolation and Boltzmann transport, 4 runs (9 atoms, 5 bands): from 5 s (72 irreducible k-points) to 10 s (1,103 irreducible k-points) on 4 vCPUs (AMD EPYC), summing to 26 s.", "Together these used 28 vCPU-minutes."]}}